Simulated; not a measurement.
{"formula": "Rb2TiF5", "space_group": "Immm", "property": "effective masses", "method": {"name": "r²SCAN+U without spin–orbit coupling or phonons, as the bare bands' conductivity masses, averaged over each edge's carriers at 300 K", "program": "The DFT code and BoltzTraP2 26.3.1"}, "notes": ["A carrier's mass is the harmonic mean over directions.", "The distance to the next band is the least at one k-point, among the states within 0.1 eV of the edge.", "The moments are held in their order, which a real crystal may have lost at 300 K. Another order, even of nearly the same energy, can halve or double a heavy mass.", "Values are capped at 50 mₑ. A heavier mass is only rough, and the interpolation's noise can make it far too light.", "These masses can depend strongly on the U, and with the same U two codes differed by a quarter in one of our tests. Real carriers in such a crystal may hop as small polarons, which are left out.", "The remaining notes are on the crystal's structure and ground state.", "In our tests on five chlorides and bromides, the gap in r²SCAN with a U was up to 1.5 eV too narrow. We have tested no fluoride, whose gap may be several eV too narrow.", "r²SCAN+U can choose the wrong magnetic order, or give one to a crystal that really has none.", "A U can give moments to a compound with one d electron that really has none, as it does the metal SrVO₃, and VO₂, whose ions really pair."], "caution": "Some of these results are doubtful; see the notes after them.", "values": {"electron_mass_mₑ": 15, "electron_masses_by_direction_mₑ": {"along a": 5.1, "along b": "over 50", "along c": "over 50"}, "electron_density_of_states_mass_mₑ": 16, "effective_density_of_conduction_states_at_300_K_per_cm3": 1.6e+21, "distance_to_the_next_conduction_band_of_its_spin_eV": 0.1, "hole_mass_mₑ": "over 50", "hole_masses_by_direction_mₑ": {"along a": "over 50", "along b": "over 50", "along c": "over 50"}, "hole_density_of_states_mass_mₑ": 31, "effective_density_of_valence_states_at_300_K_per_cm3": 4.3e+21, "distance_to_the_next_valence_band_of_its_spin_eV": "over 3"}, "structure": {"cell": {"a": 4.112, "b": 6.226, "c": 11.736}, "sites": [["Rb", "4i", 0, 0, 0.3324], ["Ti", "2a", 0, 0, 0], ["F", "2b", 0, 0.5, 0.5], ["F", "8l", 0, 0.2157, 0.1218]], "relaxed_in": "r²SCAN+U (U = 1.4 eV on Ti)", "starting_structure": "a calculated one from the Alexandria database"}, "ground_state": {"method": "r²SCAN+U", "program": "dft", "energy_above_hull_meV_per_atom": 5, "magnetic_order": "antiferromagnetic"}, "notes_on_the_results": {"notes": ["Electrons: 5.13 mₑ along a, 88 along b and 6100 along c, with a harmonic mean of 14.5. Their density-of-states mass, with all bands and valleys, is 16.3 mₑ. At the edge's own wavevector, the next band of its spin lies 0.17 eV higher. Among the states within 0.1 eV of the edge, that vertical distance falls to about 0.10 eV.", "Holes: 120 mₑ along a, 140 along b and 670 along c, with a harmonic mean of 180. Their density-of-states mass, with all bands and valleys, is 31.1 mₑ. At the edge's own wavevector, the next band of its spin lies 4.50 eV lower. Among the states within 0.1 eV of the edge, that vertical distance falls to about 4.40 eV.", "The magnetic cell is twice as large as the crystal's primitive cell. That folds the bands, so the next band can be the same one, brought from another wavevector.", "The remaining notes are on the crystal's structure and ground state.", "The crystal's relaxation began in space group C2/m with 8 atoms in the primitive cell, and ended within 0.03 Å of the higher symmetry of space group Immm."], "on_the_method": {"known_error": "We have no test on magnets or on bands as narrow as its electrons' and holes', whose masses depend strongly on the functional and the U, and whose real carriers often hop as small polarons."}}, "run_times": {"this_property": ["r²SCAN+U single point with band energies, 5 runs (16 atoms, 144 k-points, spin-polarised): from 20 s (bands at 2 k-points) to 1.8 min (bands at 320 k-points) on 16 vCPUs, summing to 3.6 min.", "BoltzTraP2, band interpolation and Boltzmann transport (16 atoms, 6 bands, 351 irreducible k-points): 3 s on 4 vCPUs (AMD EPYC).", "Together these used 59 vCPU-minutes."]}}